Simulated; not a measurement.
{"formula": "K4PbSi2Se6", "space_group": "C2", "property": "electric field gradients and quadrupole couplings", "method": {"name": "r²SCAN+rVV10", "program": "dft", "known_error": "In our tests on 74 crystals, 83 quadrupole couplings of various elements lay typically 10% from the measured ones, and within 25% four times in five, though small ones can be far off."}, "notes": ["The gradients are for atoms at rest. Vzz is the tensor's principal value of largest size. A coupling is the size of eQVzz/h, for the isotope's tabulated quadrupole moment Q (Stone, IAEA, INDC(NDS)-0833, 2021). A site's number counts its element's sites in the structure's order.", "Spin–orbit coupling is left out, which can move the gradients at and beside Pb. In our tests it moved some heavy elements' by next to nothing, and Bi's in Bi₂Se₃ by over half.", "We haven't compared a gradient at Pb with measurement, so the known error doesn't cover it.", "The remaining notes are on the crystal's structure and ground state.", "The gap in r²SCAN+rVV10 is typically 20 to 30% too narrow, by our tests.", "With spin–orbit coupling a gap in r²SCAN+rVV10 is usually too narrow, so it needn't be nearer the real one than the gap without."], "caution": "Some of these results are doubtful; see the notes after them.", "values": {"sites": {"K1": {"Vzz_1e21_V_per_m2": -2.54, "asymmetry": 0.72, "Vzz_axis": "at 37° to its shortest bond (to Se)", "isotope": "39K", "quadrupole_coupling_size_MHz": 3.7, "highest_NQR_line_MHz": 2.0}, "K2": {"Vzz_1e21_V_per_m2": -1.33, "asymmetry": 0.02, "Vzz_axis": "at 51° to its shortest bond (to Se)", "isotope": "39K", "quadrupole_coupling_size_MHz": 1.94, "highest_NQR_line_MHz": 0.971}, "K3": {"Vzz_1e21_V_per_m2": -2.42, "asymmetry": 0.15, "Vzz_axis": "at 15° to its shortest bond (to Se)", "isotope": "39K", "quadrupole_coupling_size_MHz": 3.53, "highest_NQR_line_MHz": 1.77}, "K4": {"Vzz_1e21_V_per_m2": -0.23, "asymmetry": 0.31, "Vzz_axis": "at 25° to its shortest bond (to Se)", "isotope": "39K", "quadrupole_coupling_size_MHz": 0.337, "highest_NQR_line_MHz": 0.171}, "Pb": {"Vzz_1e21_V_per_m2": -0.85, "asymmetry": 0.89}, "Si": {"Vzz_1e21_V_per_m2": -3.13, "asymmetry": 0.08}, "Se1": {"Vzz_1e21_V_per_m2": 25.7, "asymmetry": 0.52}, "Se2": {"Vzz_1e21_V_per_m2": 26.1, "asymmetry": 0.51}, "Se3": {"Vzz_1e21_V_per_m2": 25.6, "asymmetry": 0.5}}}, "structure": {"cell": {"a": 7.379, "b": 12.668, "c": 8.493, "beta": 106.64}, "sites": [["K", "2a", 0, 0, 0], ["K", "2a", 0, 0.3093, 0], ["K", "2a", 0, 0.6723, 0], ["K", "2b", 0, 0.1578, 0.5], ["Pb", "2b", 0, 0.8287, 0.5], ["Si", "4c", 0.0469, 0.4924, 0.6441], ["Se", "4c", 0.2114, 0.6465, 0.7255], ["Se", "4c", 0.2163, 0.4843, 0.2649], ["Se", "4c", 0.2374, 0.3481, 0.7295]], "relaxed_in": "r²SCAN+rVV10", "starting_structure": "a calculated one from the Open Quantum Materials Database"}, "ground_state": {"method": "r²SCAN+rVV10", "program": "dft", "energy_above_hull_meV_per_atom": 0, "magnetic_order": "none"}, "notes_on_the_results": {"notes": ["Where the asymmetry is near 1, Vzz's sign and axis say little."]}, "run_times": {"this_property": ["r²SCAN+rVV10 single point with electric field gradients (13 atoms, 100 k-points): 20 s on 16 vCPUs (Intel Xeon)."]}}